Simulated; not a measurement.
{"formula": "Sr2Au4Al3Sn", "space_group": "P-4m2", "property": "orbital make-up of the electronic states", "method": {"name": "r²SCAN, with Löwdin's projections of the states", "program": "our DFT code", "known_error": "In our tests on 61 crystals, our DFT code and VASP agreed within 0.05 eV on a centre and 1 point on a share nine times in ten, but another choice of orbitals often changes a share by 10 to 60% of itself, and typically moves a centre by 0.1 eV, or by 0.3 for an early metal's d and 0.7 for a metal's p."}, "notes": ["Our DFT code projects the states on free atoms' orbitals, made orthogonal by Löwdin's method, and our own script averages over energy, so counts and shares are approximate.", "A shell's centre is the mean energy of the middle 80% of its filled states, over all its element's atoms, and its marks are the means around their 10% and 90% points. Its count includes its share of the bonds, so a formally empty shell has one too.", "Energies are from the Fermi level, and states are counted down to −12 eV, or −17 for Al 3p, Sn 5s and Sn 5p. A shell may have gaps between its marks, so its centre is a mean and needn't be a level. Weight in a distant band can pull a mark far out, and the centre too.", "Densities of states are of both spins, and are converged to about 5%, except beside narrow peaks and in dips. Those at the Fermi level are averaged over about 0.1 eV, so beside a steep edge they take in its tail.", "The rest of the states lies in shells that aren't named, such as most elements' outer s, or in no orbital, as between the atoms. Most metals' empty p shells aren't projected on, so their neighbours' counts and shares take in part of that weight.", "The empty d shell of Sr is projected on for the shares, and not for the counts.", "The d shell of Sr is wide enough to take in part of the neighbours' states, so its weight at the Fermi level can be too high.", "These states are calculated without spin–orbit coupling, which would split Au 5d and Sn 5p."], "structure": {"cell": {"a": 4.537, "c": 10.737}, "sites": [["Sr", "2g", 0, 0.5, 0.2441], ["Au", "1a", 0, 0, 0], ["Au", "1b", 0.5, 0.5, 0], ["Au", "2g", 0, 0.5, 0.6452], ["Al", "1c", 0.5, 0.5, 0.5], ["Al", "2g", 0, 0.5, 0.883], ["Sn", "1d", 0, 0, 0.5]], "relaxed_in": "r²SCAN", "starting_structure": "a calculated one from the Alexandria database"}, "values": {"filled_shells": {"Au 5d": {"electrons_per_atom": 9.6, "centre_eV": -5.33, "lower_mark_eV": -6.4, "upper_mark_eV": -4.2}, "Al 3p": {"electrons_per_atom": 2.5, "centre_eV": -3.06, "lower_mark_eV": -6.9, "upper_mark_eV": -0.4}, "Sn 5s": {"electrons_per_atom": 1.5, "centre_eV": -7.7, "lower_mark_eV": -9.9, "upper_mark_eV": -2.6}, "Sn 5p": {"electrons_per_atom": 3.1, "centre_eV": -3.3, "lower_mark_eV": -6.9, "upper_mark_eV": -0.7}}, "states_at_the_fermi_level_per_eV_per_atom": 0.35, "mean_states_per_eV_per_atom_in_ranges_from_the_fermi_level": {"−1.5 to 0 eV": 0.4, "−0.3 to 0 eV": 0.36, "0 to 0.3 eV": 0.43, "0 to 1.5 eV": 0.37}, "shares_at_the_fermi_level_percent": {"Al 3p": 41, "Sr 4d": 25, "Au 5d": 9, "Sn 5p": 7, "Sn 5s": 1, "the rest": 17}, "states_at_the_fermi_level_per_eV_per_atom_of_its_element": {"Sr 4d": 0.43, "Au 5d": 0.083, "Al 3p": 0.48, "Sn 5s": 0.044, "Sn 5p": 0.25}}, "ground_state": {"method": "r²SCAN", "program": "our DFT code", "energy_above_hull_meV_per_atom": 40, "magnetic_order": "none"}, "notes_on_the_results": {"notes": ["Within 1.5 eV of the Fermi level the density of states, per eV and atom and averaged over about 0.1 eV, is highest (0.46) at +0.25 eV. Within 1.5 eV of the Fermi level it is lowest (0.29) at the upper end of that range."]}, "run_times": {"this_property": ["Our DFT code, r²SCAN single point with density of states, 2 runs (10 atoms, 256 k-points, 1,350-point k-mesh for the density of states): 30 to 31 s each on 16 vCPUs (AMD EPYC).", "Of these, the runs added for the analysis of the shells (methods run: r²SCAN) used 8.0 vCPU-minutes.", "Of these, the runs added for the analysis of the Fermi level (methods run: r²SCAN) used 8.3 vCPU-minutes.", "A calculation may also rest on runs that weren't added for it."]}}